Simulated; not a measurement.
{"formula": "BaIrAuGa2", "space_group": "P4/mmm", "property": "electric field gradients and quadrupole couplings", "method": {"name": "r²SCAN", "program": "dft", "known_error": "These runs use's own PAW data, which differ from the ground state's."}, "notes": ["The gradients are for atoms at rest. Vzz is the tensor's principal value of largest size. A coupling is the size of eQVzz/h, for the isotope's tabulated quadrupole moment Q (Stone, IAEA, INDC(NDS)-0833, 2021).", "Spin–orbit coupling is left out, which can move the gradients at and beside Ir and Au. In our tests it moved some heavy elements' by next to nothing, and Bi's in Bi₂Se₃ by over half."], "caution": "Some of these results are doubtful; see the notes after them.", "values": {"sites": {"Ba": {"Vzz_1e21_V_per_m2": 4.74, "asymmetry": 0.0, "isotope": "137Ba", "quadrupole_coupling_size_MHz": 27.0, "highest_NQR_line_MHz": 13.5}, "Ir": {"Vzz_1e21_V_per_m2": -2.17, "asymmetry": 0.0, "isotope": "191Ir", "quadrupole_coupling_size_MHz": 42.9, "highest_NQR_line_MHz": 21.4}, "Au": {"Vzz_1e21_V_per_m2": -61.5, "asymmetry": 0.0, "Vzz_axis": "along c (towards a neighbouring Ir)", "isotope": "197Au", "quadrupole_coupling_size_MHz": 813, "highest_NQR_line_MHz": 406}, "Ga": {"Vzz_1e21_V_per_m2": -24.9, "asymmetry": 0.08, "isotope": "69Ga", "quadrupole_coupling_size_MHz": 103, "highest_NQR_line_MHz": 51.5}}}, "structure": {"cell": {"a": 4.738, "c": 5.419}, "sites": [["Ba", "1a", 0, 0, 0], ["Ir", "1d", 0.5, 0.5, 0.5], ["Au", "1c", 0.5, 0.5, 0], ["Ga", "2e", 0, 0.5, 0.5]], "relaxed_in": "r²SCAN", "starting_structure": "a calculated one from the Alexandria database"}, "ground_state": {"method": "r²SCAN", "program": "dft", "energy_above_hull_meV_per_atom": 88, "magnetic_order": "none"}, "notes_on_the_results": {"notes": ["By Löwdin's projections in the DFT code, Au's d orbitals hold 9.70 electrons, and dxy + dx²−y² − (dxz + dyz)/2 − dz² is +0.03, with z along the axis of Vzz. These counts move charge from anions to cations, so they compare only between sites with like neighbours, and to about 0.03 electron. A positive imbalance makes Vzz more positive, but uneven p orbitals, which aren't counted, often outweigh it.", "The gradient at Au is less sure than the known error says. Those of linear gold(I) were 11 to 38% too small, and those of square-planar gold(III) up to 1.9 mm/s off, most of all where the measured one is near zero.", "The gradient at Ir is less sure than the known error says.", "At Ba, Ir and Ga, a coarser mesh of k-points may change the gradient by up to a quarter, or by 0.04 × 10²¹ V/m² where it is small."]}, "run_times": {"this_property": ["r²SCAN single point with electric field gradients (5 atoms, 3,168 k-points): 24 s on 4 vCPUs (Intel Xeon).", "r²SCAN single point with electric field gradients on a coarser k-mesh as a check (5 atoms, 1,536 k-points): 14 s on 4 vCPUs (Intel Xeon).", "r²SCAN single point (5 atoms, 720 k-points): 13 s on 4 vCPUs (Intel Xeon).", "Together these used 3.4 vCPU-minutes."]}}